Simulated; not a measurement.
{"formula": "Sc2Co3Zn", "space_group": "P6_3/mmc", "property": "magnetocrystalline anisotropy and orbital moments", "method": {"name": "r²SCAN with spin–orbit coupling, in the projected form, by second variation, summed by tetrahedra, without the spins' canting", "program": "dft", "known_error": "On 20 ferromagnetic metals in our tests, given their measured structures and orders, it had the measured easy direction for 16 and the anisotropy constant within a factor of two for 10, but another order can reverse its sign. r²SCAN has no unique form for spins that can tilt. On 60 random magnets with small cells, in the DFT code but with smearing, older PAW data and coarser k-meshes, the spin–orbit part in its multicollinear form, which we trust less, differed from the projected form's by a median of 21%, and had the other sign for 6."}, "notes": ["The anisotropy field is 2K/M, the magnetic hardness is √(K/μ₀M²), and the bound on the energy product is for a coercivity as large as that field.", "The anisotropy is for 0 K, and includes the dipolar energy. We haven't tested the orbital moments against measurements.", "The remaining notes are on the crystal's structure and ground state.", "r²SCAN can give a metal moments that are too large, or that the real one lacks, and can choose the wrong order."], "structure": {"cell": {"a": 4.903, "c": 8.301}, "sites": [["Sc", "4f", "1/3", "2/3", 0.0708], ["Co", "6h", 0.8289, 0.6578, 0.25], ["Zn", "2a", 0, 0, 0]], "relaxed_in": "r²SCAN", "starting_structure": "a calculated one from the Alexandria database"}, "values": {"anisotropy_constant_MJ_per_m3": 0.14, "anisotropy_energy_meV_per_magnetic_atom": 0.025, "easy_axis": "c", "direction_is_clear_of_the_k_point_error": true, "anisotropy_field_T": 0.7, "magnetic_hardness_parameter": 0.85, "bound_on_the_energy_product_kJ_per_m3": 47, "spin_magnetisation_T": 0.49, "orbital_moments_μB": {"spins along c": {"Sc": -0.004, "Co": 0.071}, "spins along a": {"Sc": -0.012, "Co": 0.069}}}, "ground_state": {"method": "r²SCAN", "program": "dft", "energy_above_hull_meV_per_atom": 0, "magnetic_order": "ferromagnetic"}, "notes_on_the_results": {"notes": ["Spin–orbit coupling is added to the collinear state by second variation. In r²SCAN the spin moments within atomic spheres are Sc −0.28, Co 1.64 μB.", "The easy axis is c. Spins at right angles to it, along a, cost 0.0246 meV per magnetic atom more, so K = 0.137 MJ/m³, to within about 0.012 from the k-points and how they are summed.", "In meV per magnetic atom, the energy along a less that along c is made of +0.050 from spin–orbit coupling in second variation with smearing, −0.004 from removing the smearing and −0.022 from the dipolar fields between the atoms (without a sample's shape). Half the change in each element's spin–orbit energy is Sc −0.007, Co +0.068, Zn −0.012. That splits what two elements cause together equally between them, and would add up to the first part if second order were exact.", "Orbital moments are means over a site's atoms, projected on orthogonalised (Löwdin) atomic orbitals, in second variation, and positive where parallel to the atom's spin.", "The dipolar part is summed over the spin density of the run without spin–orbit coupling. It leaves out each atom's field on itself, taking an atom to be all the points that lie nearest to it. With touching spheres as the atoms, it would be −0.020 meV per magnetic atom, in place of −0.022.", "In its projected form, r²SCAN sees the spin density only along the direction that is being tested, so a tilt of the spins away from that direction has no exchange field. Symmetry lets the spins cant when they lie along some of these directions. The projected form leaves out the energy of that canting, which can exceed the whole anisotropy, and reverse its sign.", "The finest k-mesh has 2,560 points. The directions' energies are summed on it by tetrahedra, which have no smearing but converge more slowly with the k-mesh. The density, the spin and orbital moments and the elements' shares have a Gaussian smearing of 0.1 eV. The PAW data and the cutoff, of 561 eV, are the defaults of the DFT code."]}, "run_times": {"this_property": ["r²SCAN single point (12 atoms, 320 k-points, spin-polarised): 30 s on 4 vCPUs (Intel Xeon).", "NumPy and SciPy, dipolar sum over the spin density: 9 s on 4 vCPUs (Intel Xeon).", "r²SCAN single point with force-theorem magnetic anisotropy, continued from the converged state (12 atoms, 320 k-points, 2,560-point k-mesh for the non-self-consistent bands, spin-polarised): 4.7 min on 4 vCPUs (Intel Xeon).", "Together these used 21 vCPU-minutes."]}}